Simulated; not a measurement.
{"formula": "Ba3YHf2O9", "space_group": "P-3m1", "property": "orbital make-up of the electronic states", "method": {"name": "r²SCAN, with Löwdin's projections of the states", "program": "our DFT code", "known_error": "In our tests on 61 crystals, our DFT code and VASP agreed within 0.05 eV on a centre and 1 point on a share nine times in ten, but another choice of orbitals often changes a share by 10 to 60% of itself, and typically moves a centre by 0.1 eV, or by 0.3 for an early metal's d and 0.7 for a metal's p."}, "notes": ["Our DFT code projects the states on free atoms' orbitals, made orthogonal by Löwdin's method, and our own script averages over energy, so counts and shares are approximate.", "A shell's centre is the mean energy of the middle 80% of its filled states, over all its element's atoms, and its marks are the means around their 10% and 90% points. Its count includes its share of the bonds, so a formally empty shell has one too.", "What a shell has below the lowest energy that is counted, as in the 2s bands of N, O and F, is left out, so its count can be short.", "Energies are from the Fermi level, and states are counted down to −12 eV, or −17 for Ba 5p. A shell may have gaps between its marks, so its centre is a mean and needn't be a level. Weight in a distant band can pull a mark far out, and the centre too.", "Densities of states are of both spins, and are converged to about 5%, except beside narrow peaks and in dips. Those at the Fermi level are averaged over about 0.1 eV, so beside a steep edge they take in its tail.", "The rest of the states lies in shells that aren't named, such as most elements' outer s, or in no orbital, as between the atoms. Most metals' empty p shells aren't projected on, so their neighbours' counts and shares take in part of that weight.", "The empty d shell of Ba is projected on for the shares, and not for the counts.", "The d shells of Ba and Y are wide enough to take in part of the neighbours' states, so their weight in the filled states and at the Fermi level can be too high.", "These states are calculated without spin–orbit coupling, which would split Ba 5p and Hf 5d.", "The remaining notes are on the crystal's structure and ground state.", "r²SCAN can give a metal moments that are too large, or that the real one lacks, and can choose the wrong order."], "caution": "The crystal's structure or ground state is in some doubt; see the notes after the results.", "structure": {"cell": {"a": 6.017, "c": 7.387}, "sites": [["Ba", "1a", 0, 0, 0], ["Ba", "2d", "1/3", "2/3", 0.3343], ["Y", "1b", 0, 0, 0.5], ["Hf", "2d", "1/3", "2/3", 0.8378], ["O", "3e", 0.5, 0, 0], ["O", "6i", 0.1728, 0.8272, 0.6768]], "relaxed_in": "r²SCAN", "starting_structure": "a calculated one from the Alexandria database"}, "values": {"filled_shells": {"Ba 5p": {"electrons_per_atom": 5.9, "centre_eV": -10.73, "lower_mark_eV": -10.9, "upper_mark_eV": -10.2}, "Y 4d": {"electrons_per_atom": 1.3, "centre_eV": -2.12, "lower_mark_eV": -5.1, "upper_mark_eV": -0.9}, "Hf 5d": {"electrons_per_atom": 1.8, "centre_eV": -2.56, "lower_mark_eV": -4.1, "upper_mark_eV": -1.6}, "O 2p": {"electrons_per_atom": 5.1, "centre_eV": -1.5, "lower_mark_eV": -3.1, "upper_mark_eV": -0.3}}, "states_at_the_fermi_level_per_eV_per_atom": 0.4, "mean_states_per_eV_per_atom_in_ranges_from_the_fermi_level": {"−1.5 to 0 eV": 1.08, "−0.3 to 0 eV": 0.85, "0 to 0.3 eV": 0.22, "0 to 1.5 eV": 0.045}, "shares_at_the_fermi_level_percent": {"O 2p": 96, "Ba 5d": 2, "the rest": 2}, "states_at_the_fermi_level_per_eV_per_atom_of_its_element": {"Ba 5d": 0.034, "Y 4d": 0.013, "Hf 5d": 0.006, "O 2p": 0.63}}, "ground_state": {"method": "r²SCAN", "program": "our DFT code", "energy_above_hull_meV_per_atom": 57, "magnetic_order": "ferromagnetic", "kind_of_order_is_decided_in_this_method": false}, "notes_on_the_results": {"notes": ["Within 1.5 eV of the Fermi level the density of states, per eV and atom and averaged over about 0.1 eV, is highest (1.51) at −0.55 eV. It stays above half of that from −2.53 to −0.12 eV, which reaches beyond those 1.5 eV. Within 1.5 eV of the Fermi level it is lowest (0.000) at the upper end of that range.", "The remaining notes are on the crystal's structure and ground state.", "The magnetic order is undecided, since the lowest states are too close to rank with confidence.", "The ground state's Fermi level lies about 0.2 eV below a gap of about 4.5 eV, with 1 hole between them for every 15 atoms. The crystal's carriers and moments are those of holes in its anions' p bands. A functional without exact exchange spreads such holes too far, and so can a hybrid on the same symmetric structure. A real crystal would probably trap them, on single anions or in bonds between two, and not be a magnetic metal."]}, "run_times": {"this_property": ["Our DFT code, r²SCAN single point with density of states, 2 runs (15 atoms, 245 k-points, 1,521-point k-mesh for the density of states, spin-polarised): 59 to 65 s each on 16 vCPUs (AMD EPYC).", "Of these, the runs added for the analysis of the shells (methods run: r²SCAN) used 16 vCPU-minutes.", "Of these, the runs added for the analysis of the Fermi level (methods run: r²SCAN) used 17 vCPU-minutes.", "A calculation may also rest on runs that weren't added for it."]}}